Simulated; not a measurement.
{"film": "amorphous GeO₂", "guest": "Al", "method": "Plane-wave PAW DFT in our DFT code, at Γ, in fixed periodic cells with one added atom of the guest. Many starts were proposed by a learned potential, and r²SCAN found every structure here, with a cutoff of 330 eV, coarse grids and a held total spin. Energies are single points at those structures, with a free spin and the program's search for lower electronic states, in r²SCAN, r²SCAN+rVV10 and PBEsol at 570 eV, and in HSE06 and DD-PBE0 at 510 eV. (The cutoffs are smooth, and the program's warnings quote their upper ends, 10% higher.) Another method may prefer another site, spin or path than r²SCAN's. DD-PBE0 is PBE0 with 1/ε∞ of exact exchange, here 0.4. A full shell with a wide gap was tested for a magnetic state only in r²SCAN. There is no spin–orbit coupling, and no thermal or zero-point term. A cell's highest filled and lowest empty Kohn–Sham levels are given where they lie at the guest, shifted for its images, which can put them outside the gap.", "cells": "The film is modelled by 6 periodic cells, with no surface, which were chosen from 11 for a low energy and a wide gap. First the learned potential PET-MAD-S 1.6 quenched them from the melt at a median rate of about 60 K/ps, with springs to keep hot anions from pairing. r²SCAN, in an earlier build of our DFT code, then aged each by keeping whichever of over 100 local disturbances lowered it, and r²SCAN+rVV10 relaxed it to zero stress. This record uses 2 of them.", "check_against_measurements": "We found no measured energy of solution or charge level to check these against. Ten ions' bonds in silica, two silicate glasses and As₂Se₃ were a mean of 3.7% from those in X-ray absorption, and mostly too long, which missed our mark of 3%. The measured ions have compensating charges nearby, which these lack, and six are in a glass of another composition.", "known_errors": "Cells scatter by a median 0.14 eV, and in 10 trials another seed's first search moved the stablest energy by a mean of 0.15 eV (each about 6% of a typical one), and at worst by 0.65 eV. In cells four times as large, 9 energies at charge +1 moved by a mean of 0.02 eV (about 1%), 16 at +2 by 0.10 eV (2%), and 10 at higher charges by 0.25 eV (5%), and at worst by 0.53 eV. About a tenth of charged sites have a potential that is centred away from the guest, and can be further off. VASP's r²SCAN, at the same structures, differed from 21 energies of solution by a mean of 0.04 eV (1.5%). A search twice as hard found a site over 0.1 eV lower for 16 of 81 charges, and ended that much higher for 3. Real films have rarer and deeper sites, and other defects, than a few small cells do, and their density may differ.", "film_alone": {"atoms_in_a_cell": {"Ge": 36, "O": 72}, "density_g_per_cm3": 3.45, "r²SCAN_permittivity_at_Γ_as_a_median_of_three_cells": {"static": 5.12, "optical": 2.5}, "gap_at_Γ_eV": {"r²SCAN": 4.08, "r²SCAN+rVV10": 4.04, "PBEsol": 3.39, "HSE06": 5.33, "DD-PBE0": 7.73}}, "definitions": "An energy of solution is that of moving one atom from its own crystal (fcc Al, relaxed in each semilocal method on a dense mesh), or from the vacuum, to the lowest site found in a cell. Any electrons go to or from the middle of that method's gap. A real contact sets another Fermi level, and each eV higher adds the charge × 1 eV, so a negative energy needn't mean that the metal dissolves. A charge is the whole cell's, and needn't be the guest's oxidation state. Its images are corrected by Kumagai and Oba's scheme. Charges from 0 to +3 were tried. A learned potential relaxed over 100 starts in a cell, in its voids and its bonds, and at each charge r²SCAN relaxed the lowest few and some others. The guest replaces no atom, so a slow reaction with the film could end lower. A charge has values only if r²SCAN leaves no loose electron, hole or spin in the film in at least half of the cells, though the film's own bonds may take up or give a pair of electrons. A level under 0 or over the gap lies in a band. Two of the film's atoms count as bonded up to 0.33 Å over their covalent radii's sum, unless both are Si, Ge, B or P and they share two or more N, O or C neighbours. A bond is listed as broken or made only if their distance also changes by over 0.5 Å, and a metal's contacts with metals, Si or Ge aren't listed.", "stablest_charge_at_mid-gap": {"r²SCAN": "+1", "r²SCAN+rVV10": "+1", "PBEsol": "+1", "HSE06": "+1", "DD-PBE0": "+1"}, "its_mean_energy_of_solution_eV": {"from_its_crystal": {"r²SCAN": -4.33, "r²SCAN+rVV10": -4.42, "PBEsol": -4.19}, "from_the_free_atom": {"r²SCAN": -7.92, "r²SCAN+rVV10": -8.16, "PBEsol": -8.0, "HSE06": -7.77, "DD-PBE0": -7.95}}, "references'_moments_μB": {"the_free_atom": 1.0}, "mean_charge_levels_over_the_valence_edge_eV": {"r²SCAN": {"+3/+1": 0.99}, "r²SCAN+rVV10": {"+3/+1": 1.0}, "PBEsol": {"+3/+1": 0.74}, "HSE06": {"+3/+1": 1.87}, "DD-PBE0": {"+3/+1": 3.3}}, "methods_agree_on": {"the_stablest_charge": true, "the_sign_from_its_crystal": true, "the_sign_from_the_free_atom": true}, "by_charge": {"+1": {"mean_from_its_crystal_eV": {"r²SCAN": -4.33, "r²SCAN+rVV10": -4.42, "PBEsol": -4.19}, "mean_from_the_free_atom_eV": {"r²SCAN": -7.92, "r²SCAN+rVV10": -8.16, "PBEsol": -8.0, "HSE06": -7.77, "DD-PBE0": -7.95}, "r²SCAN_lowest_sites": {"cell 1": {"from_its_crystal_eV": -4.26, "charge_correction_in_that_eV": 0.32, "film's_bonds_changed": {"broken": {"Ge–O": 1}}, "neighbours_Å": "O 1.68, O 1.84, O 1.91, O 1.93, O 2.01", "guest's_Bader_charge_e": 2.6, "cell's_moment_μB": 0, "atoms_within_3.6_Å_of_the_guest_xyz": "O 0.32 1.15 -1.18; O -0.66 -1.72 -0.04; O -1.79 0.42 0.52; O 0.06 -0.34 1.90; O 1.93 -0.49 0.30; Ge -1.70 -1.18 1.63; Ge 1.63 -1.12 2.01; Ge 0.24 1.93 -2.70; Ge -0.82 -3.24 -0.92; Ge -3.10 1.59 0.22; Ge 3.54 0.09 -0.19"}, "cell 2": {"from_its_crystal_eV": -4.41, "charge_correction_in_that_eV": 0.27, "film's_bonds_changed": {"broken": {"Ge–O": 2}, "made": {"Ge–O": 1}}, "neighbours_Å": "O 1.70, O 1.71, O 1.78, O 1.84", "guest's_Bader_charge_e": 2.59, "cell's_moment_μB": 0, "highest_filled_level": {"over_the_film's_valence_edge_eV": -0.11, "share_on_the_guest": 0.01}, "atoms_within_3.6_Å_of_the_guest_xyz": "O -0.41 1.44 -0.81; O 1.60 -0.53 0.27; O -1.12 -1.30 -0.48; O -1.11 0.37 1.43; Ge -2.45 -1.11 1.17; Ge -1.54 2.12 1.59; Ge 3.14 -0.71 -0.47; Ge -1.73 -1.95 -1.99; Ge -0.17 2.65 -1.99; O -0.20 3.21 1.47"}}}, "+2": {"mean_from_its_crystal_eV": {"r²SCAN": -2.8, "r²SCAN+rVV10": -2.93, "PBEsol": -2.65}, "mean_from_the_free_atom_eV": {"r²SCAN": -6.39, "r²SCAN+rVV10": -6.67, "PBEsol": -6.46, "HSE06": -6.38, "DD-PBE0": -6.78}, "r²SCAN_lowest_sites": {"cell 1": {"from_its_crystal_eV": -2.62, "charge_correction_in_that_eV": 1.15, "film's_bonds_changed": {"broken": {"Ge–O": 1}}, "neighbours_Å": "O 1.77, O 1.88, O 1.96, O 1.97, O 2.04, O 2.07", "guest's_Bader_charge_e": 2.61, "cell's_moment_μB": 1.0, "guest's_Hirshfeld_moment_μB": 0.01, "highest_filled_level": {"over_the_film's_valence_edge_eV": -0.13, "share_on_the_guest": 0.01}, "lowest_empty_level": {"over_the_film's_valence_edge_eV": 1.67, "share_on_the_guest": 0.01}, "atoms_within_3.6_Å_of_the_guest_xyz": "O 0.60 -1.38 -0.92; O 0.69 -0.47 1.68; O -0.77 1.53 0.95; O -0.48 0.78 -1.75; O -1.69 -1.08 0.39; O 1.88 0.87 0.04; Ge 2.11 0.62 1.82; Ge 0.54 -3.05 -0.47; Ge -2.24 0.57 -2.19; Ge -2.13 2.47 0.16; Ge 0.63 0.39 -3.18; Ge 0.44 -2.05 2.51; Ge 3.09 0.15 -1.16; Ge -2.24 -2.24 -0.95; O -2.99 1.30 -0.79; Ge -2.44 -1.26 2.05; Ge -0.21 2.38 2.52; O 2.27 0.18 -2.70; O -2.49 -1.14 -2.28; O 0.69 -3.25 1.30"}, "cell 2": {"from_its_crystal_eV": -2.99, "charge_correction_in_that_eV": 0.91, "film's_bonds_changed": {"broken": {"Ge–O": 3}, "made": {"Ge–O": 2}}, "neighbours_Å": "O 1.70, O 1.70, O 1.81, O 1.87", "guest's_Bader_charge_e": 2.59, "cell's_moment_μB": 1.0, "guest's_Hirshfeld_moment_μB": 0.01, "highest_filled_level": {"over_the_film's_valence_edge_eV": -0.58, "share_on_the_guest": 0.01}, "lowest_empty_level": {"over_the_film's_valence_edge_eV": 0.97, "share_on_the_guest": 0.01}, "atoms_within_3.6_Å_of_the_guest_xyz": "O 1.59 -0.56 0.21; O -0.45 1.46 -0.75; O -1.21 -1.29 -0.37; O -1.09 0.39 1.47; Ge -2.41 -0.91 1.21; Ge -1.53 2.19 1.59; Ge 3.14 -0.68 -0.50; Ge -1.77 -1.98 -1.95; Ge -0.17 2.65 -1.96; O -0.17 3.24 1.47; O -1.16 -0.98 -3.23"}}}, "+3": {"mean_from_its_crystal_eV": {"r²SCAN": -2.23, "r²SCAN+rVV10": -2.38, "PBEsol": -2.28}, "mean_from_the_free_atom_eV": {"r²SCAN": -5.82, "r²SCAN+rVV10": -6.12, "PBEsol": -6.09, "HSE06": -6.17, "DD-PBE0": -6.81}, "r²SCAN_lowest_sites": {"cell 1": {"from_its_crystal_eV": -2.5, "charge_correction_in_that_eV": 2.54, "film's_bonds_changed": "none", "neighbours_Å": "O 1.85, O 1.88, O 1.90, O 1.91, O 1.97, O 2.24", "guest's_Bader_charge_e": 2.6, "cell's_moment_μB": 0, "atoms_within_3.6_Å_of_the_guest_xyz": "O -0.65 1.54 0.80; O 0.85 -0.45 1.62; O -1.50 -1.12 0.34; O 0.86 -1.49 -0.81; O -0.20 0.68 -1.83; O 2.13 0.69 -0.15; Ge 2.45 -0.71 -1.20; Ge 2.32 0.61 1.66; O -2.69 1.17 -1.05; Ge -2.00 2.45 -0.11; Ge -1.93 0.45 -2.48; Ge -2.11 -2.28 -0.99; Ge 0.58 -1.96 2.57; Ge -2.31 -1.28 2.02; Ge 0.66 -3.25 -0.33; Ge -0.03 2.40 2.33; O -2.20 -1.26 -2.38; Ge 0.85 0.54 -3.36; O 1.71 2.09 2.31"}, "cell 2": {"from_its_crystal_eV": -1.96, "charge_correction_in_that_eV": 2.53, "film's_bonds_changed": "none", "neighbours_Å": "O 1.79, O 1.88, O 1.89, O 1.90, O 1.95", "guest's_Bader_charge_e": 2.59, "cell's_moment_μB": 0, "atoms_within_3.6_Å_of_the_guest_xyz": "O 0.33 -1.75 0.15; O 1.58 0.99 -0.25; O -1.86 0.18 0.27; O 0.30 0.69 1.75; O -0.66 -0.05 -1.84; Ge -2.32 0.63 -1.48; Ge 1.57 1.93 1.37; Ge -1.27 -2.78 0.27; Ge 1.80 -2.36 1.19; O 2.94 -1.08 0.93; Ge 3.29 0.16 -0.28; Ge 0.05 -1.36 -3.03; O 1.67 -0.85 -2.75; O -2.42 -2.15 -0.87; Ge -2.91 0.55 1.75; O -1.69 -2.42 1.90; Ge -0.30 0.73 3.47"}}}}, "charges_with_no_value": {"0": "In r²SCAN much of the spin lies in the film, away from the guest, in most or all of the cells."}, "run_times": ["the guest's starting places, by geometry alone, 2 runs: 9 s each on 4 vCPUs (AMD EPYC).", "relaxations with a learned potential, and not DFT, 16 runs (109 atoms): 7 to 29 s each on one shared H100.", "relaxations at each charge, in r²SCAN at the searches' cutoff, in our DFT code, 2 runs (109 atoms): 919 to 1,141 s each on 8 vCPUs (AMD EPYC).", "single points in r²SCAN, then r²SCAN+rVV10, then PBEsol, with the search for lower states, in our DFT code, 8 runs (108 to 109 atoms): 54 to 990 s each on 8 vCPUs (AMD EPYC, AMD EPYC 9755, Intel Xeon).", "single points in HSE06, then DD-PBE0, with the search for lower states, in our DFT code, 2 runs (108 atoms): 15 s each on one H200.", "single points in HSE06, then DD-PBE0, with the search for lower states, in our DFT code, 6 runs (109 atoms): 15 to 39 s each on one H100.", "relaxations of the film with the guest taken out, in r²SCAN at the searches' cutoff, in our DFT code, 2 runs (108 atoms): 314 to 2,541 s each on 4 vCPUs (Intel Xeon).", "the free atom in r²SCAN, in our DFT code (1 atoms): 227 s on 8 vCPUs (AMD EPYC).", "the free atom in r²SCAN+rVV10, in our DFT code (1 atoms): 298 s on 8 vCPUs (AMD EPYC).", "the free atom in PBEsol, in our DFT code (1 atoms): 52 s on 8 vCPUs (AMD EPYC).", "the free atom in HSE06, in our DFT code (1 atoms): 107 s on 8 vCPUs (AMD EPYC).", "the free atom in DD-PBE0, in our DFT code (1 atoms): 119 s on 8 vCPUs (AMD EPYC).", "the guest's own crystal, relaxed in r²SCAN, in our DFT code (1 atoms): 9 s on 8 vCPUs (AMD EPYC).", "the guest's own crystal, relaxed in r²SCAN+rVV10, in our DFT code (1 atoms): 8 s on 8 vCPUs (AMD EPYC).", "the guest's own crystal, relaxed in PBEsol, in our DFT code (1 atoms): 6 s on 8 vCPUs (AMD EPYC)."]}